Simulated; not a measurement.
{"material": "amorphous SiO₂/largely crystalline HfO₂ with an oxide layer of 50% Po and 50% Ti", "family": "dipole layers between amorphous silica and largely crystalline hafnia", "design": {"dopant": "Po", "codopant": "Ti", "share": 50}, "added_cations_1e14_per_cm2": {"Po": 3.63, "Ti": 3.63}, "method": "Learned potentials made this structure. NEP89 quenched the two films, and PET-MAD relaxed them, and then, with every mass set to 25 u, melted the middle of the stack at 5000 K, held it at 3200 K for 4.5 ps, cooled it to 1400 K in 9 ps and then to 100 K, and relaxed it. r²SCAN at 500 eV (PAW, Γ point, dipole correction) then relaxed it for up to 12 steps, towards 0.12 eV/Å. Atoms tagged 0 stayed where the potentials put them, and those tagged 2 moved as one body. The undoped stacks' and crystalline oxides' values were calculated beforehand in the DFT code, with the same PAW files. A threshold shift is the vacuum step of a blank, which is the same stack with a layer of HfO₂, less this stack's.", "check_against_measurements": "This method missed its check: for six elements, differences between mean shifts were 0.32 V off, where 0.25 was allowed and predicting no change gives 0.44. That supports a large change's direction, and not its size. The other quantities are unchecked. No measured shift was compared for Po. Measured with Ti alone, in other stacks: about +0.25 V for 1 nm of its oxide (Maeng et al., Applied Physics Letters 96, 082905, 2010).", "limits": "There is no silicon channel, gate metal or fixed charge, and the layer was put at the interface by hand. The potentials have no explicit long-range electrostatics. PET-MAD's energies favour large dipoles more than r²SCAN's do, so it probably exaggerates differences between layers. The slab's free faces can set its gap. The melt's height is fixed by an assumed volume for each oxide, which the added thickness mostly repeats.", "note": "This is one small glass. Its step scatters from glass to glass by 0.6 to 1.2 V, depending on the layer, so only the mean of many is a prediction. A state's shares are as the DFT code divides it among the atoms, and another division would give other shares.", "zero_of_the_shifts": "The blank only adds HfO₂ to HfO₂, which should shift nothing, yet its vacuum step lies 0.26 ± 0.05 V from that of the stack with no layer, for an unknown cause. So the zero of these shifts is unsure by about that much, and those from the blank were mostly more negative than the measured ones.", "threshold_shift_of_all_cells_V": {"mean": -0.823, "standard_error": 0.069, "cells": 125, "mean_from_the_stack_with_no_layer": -0.55}, "r2SCAN": {"vacuum_step_hafnia_less_silica_eV": -0.906, "slab_gap_eV": 1.62, "highest_filled_state_shares": {"Si": 0.0, "O": 0.94, "Hf": 0.05, "Po": 0.0, "Ti": 0.01}, "lowest_empty_state_shares": {"Si": 0.03, "O": 0.47, "Hf": 0.0, "Po": 0.5, "Ti": 0.0}, "threshold_shift_V": -0.926, "largest_force_left_eV_per_angstrom": 0.472, "dopants": {"Po": {"effective_coordination_number": 3.81, "oxygen_bond_angstrom": 2.102, "share_of_its_oxygens_on_Si": 0.53, "share_of_its_oxygens_on_Hf": 0.41}, "Ti": {"effective_coordination_number": 4.4, "oxygen_bond_angstrom": 1.879, "share_of_its_oxygens_on_Si": 0.29, "share_of_its_oxygens_on_Hf": 0.53}}, "Si_O_Si_bridges": 40, "oxygens_on_one_Si": 16, "O_O_bonds": 0}, "structure_from_the_learned_potentials": {"cell_angstrom": [10.5, 10.5, 29.0], "elements": "Si O O O O Si O Si O O O O O O O O Si O O O O Si Si O Si Si Si Si O O O O O O O O O Si O O O Si Si O O O Si O Si Si Si Si O O Si O O O O O O O Si Si O O Si Si O Si O O Hf O O O Hf O O Hf O Hf Hf Hf O O O Hf Hf Hf O O O O O O O O O O O Hf O Hf Hf O O O Hf Hf O Hf O Hf O O O O O Hf Hf O O O O O Hf O O O O Hf Hf O Hf O O O O O O O Hf Hf O Po O Ti Ti O O Po Ti O Po O Po O O O O O O O O O Ti O", "tags": "111110011001101000000000011101110111111111001001100110110110101100000001212111111121211212121212122122221121111111212222212221112212211122221222111111111111111111111111", "positions_angstrom": [[1.24, 9.423, 11.148], [7.002, 3.913, 16.589], [7.648, 9.752, 12.406], [10.342, 9.666, 11.994], [4.259, 0.364, 10.172], [8.188, 0.898, 6.664], [1.486, 5.811, 5.015], [4.682, 1.585, 11.181], [6.092, 7.21, 12.633], [5.612, 6.841, 7.012], [10.018, 4.666, 8.274], [9.055, 3.517, 10.508], [5.572, 6.128, 16.845], [2.063, 1.444, 7.635], [8.767, 8.865, 10.18], [3.98, 1.221, 5.686], [5.26, 0.381, 6.257], [0.76, 6.857, 7.33], [5.217, 0.581, 7.858], [10.128, 4.132, 5.768], [8.543, 2.496, 6.991], [6.962, 6.324, 7.81], [1.515, 7.2, 5.924], [6.756, 0.891, 5.852], [4.861, 9.972, 8.966], [1.108, 6.348, 10.984], [9.711, 2.04, 10.414], [7.604, 0.855, 12.229], [9.312, 0.175, 5.69], [2.425, 5.37, 14.838], [10.186, 5.695, 11.337], [4.181, 5.042, 12.618], [3.102, 7.544, 6.138], [2.465, 9.599, 12.139], [4.827, 3.067, 10.43], [1.998, 6.204, 12.334], [6.25, 9.38, 9.581], [0.815, 2.548, 12.846], [1.456, 10.379, 9.866], [10.273, 1.669, 8.957], [6.448, 5.542, 9.184], [3.822, 2.274, 16.245], [1.259, 4.335, 5.728], [4.125, 8.691, 8.273], [1.616, 5.618, 9.62], [7.865, 5.227, 6.945], [2.407, 1.551, 6.005], [0.15, 7.834, 15.208], [5.733, 4.805, 15.975], [0.943, 5.465, 8.151], [9.067, 4.085, 7.023], [7.734, 9.144, 8.973], [8.265, 1.468, 13.548], [0.387, 9.993, 7.554], [8.875, 8.89, 11.79], [0.533, 2.004, 11.354], [1.448, 0.438, 5.309], [8.521, 1.08, 10.884], [3.941, 1.267, 15.019], [7.754, 7.709, 8.243], [1.094, 7.903, 10.607], [8.077, 10.421, 8.009], [9.269, 4.478, 11.781], [2.68, 5.01, 13.282], [0.643, 8.482, 5.372], [5.111, 9.277, 5.933], [0.287, 9.986, 5.931], [4.492, 8.036, 6.816], [2.027, 2.975, 5.271], [0.948, 0.635, 8.555], [1.867, 4.512, 7.232], [1.995, 3.618, 12.886], [8.426, 9.943, 22.446], [0.991, 6.074, 16.648], [4.545, 9.936, 23.933], [8.539, 3.462, 20.2], [7.55, 0.349, 18.71], [9.574, 1.241, 18.555], [0.736, 9.317, 19.752], [9.513, 6.526, 16.55], [9.656, 2.62, 15.925], [9.51, 8.039, 19.744], [0.591, 1.182, 23.544], [0.284, 0.962, 20.09], [7.311, 1.194, 22.163], [6.237, 5.101, 14.476], [6.846, 2.126, 18.583], [5.842, 1.189, 23.557], [5.326, 8.587, 20.05], [3.183, 6.427, 22.452], [3.354, 9.705, 20.267], [1.736, 9.929, 23.971], [0.731, 6.662, 19.58], [4.545, 6.431, 23.934], [0.596, 2.915, 20.367], [1.737, 6.426, 23.971], [9.29, 8.027, 17.799], [6.99, 6.443, 23.985], [1.74, 2.928, 23.97], [5.769, 4.888, 19.415], [4.595, 4.686, 21.969], [0.593, 8.18, 23.548], [4.591, 1.184, 21.972], [0.592, 4.679, 23.547], [0.52, 1.905, 17.223], [0.739, 3.884, 17.975], [4.548, 2.938, 23.926], [4.288, 1.592, 17.624], [6.399, 7.968, 17.277], [2.209, 8.027, 19.217], [8.661, 9.945, 20.295], [3.871, 1.133, 19.47], [7.69, 7.429, 15.68], [7.369, 3.992, 18.681], [9.838, 1.194, 21.96], [3.479, 6.599, 20.32], [9.842, 8.188, 21.964], [4.595, 8.179, 21.974], [9.795, 9.943, 23.918], [5.842, 4.689, 23.559], [8.428, 6.442, 22.452], [4.474, 3.755, 16.016], [7.313, 8.191, 22.167], [6.991, 2.94, 23.979], [6.988, 9.94, 23.976], [1.89, 1.141, 18.819], [10.211, 4.66, 19.816], [7.022, 7.965, 19.18], [2.064, 1.179, 22.156], [9.796, 6.437, 23.925], [0.402, 0.089, 16.474], [8.426, 2.943, 22.448], [3.181, 9.93, 22.454], [4.694, 9.778, 13.454], [7.588, 6.575, 13.86], [5.766, 10.49, 19.742], [9.84, 4.691, 21.963], [2.069, 8.178, 22.162], [7.313, 4.696, 22.168], [2.065, 4.679, 22.157], [8.988, 5.143, 18.042], [9.799, 2.939, 23.92], [5.844, 8.186, 23.561], [3.181, 2.931, 22.449], [3.558, 1.584, 12.316], [5.703, 4.831, 11.095], [8.891, 7.575, 12.688], [4.079, 4.805, 19.839], [2.048, 4.594, 16.906], [9.953, 3.563, 13.028], [1.149, 1.307, 13.82], [4.188, 7.946, 12.783], [3.202, 0.342, 13.624], [8.78, 6.307, 20.429], [8.236, 3.342, 14.76], [3.617, 2.976, 20.281], [0.038, 9.905, 14.659], [6.962, 9.883, 17.136], [6.136, 1.401, 11.875], [2.228, 2.712, 16.318], [4.587, 8.253, 18.309], [2.008, 9.406, 14.651], [3.201, 4.948, 18.229], [7.814, 4.935, 12.325], [9.014, 5.338, 14.869], [3.767, 7.531, 14.703], [2.043, 7.518, 15.583], [2.258, 8.131, 17.232]]}, "structure_after_r2SCAN": {"cell_angstrom": [10.5, 10.5, 29.0], "elements": "Si O O O O Si O Si O O O O O O O O Si O O O O Si Si O Si Si Si Si O O O O O O O O O Si O O O Si Si O O O Si O Si Si Si Si O O Si O O O O O O O Si Si O O Si Si O Si O O Hf O O O Hf O O Hf O Hf Hf Hf O O O Hf Hf Hf O O O O O O O O O O O Hf O Hf Hf O O O Hf Hf O Hf O Hf O O O O O Hf Hf O O O O O Hf O O O O Hf Hf O Hf O O O O O O O Hf Hf O Po O Ti Ti O O Po Ti O Po O Po O O O O O O O O O Ti O", "tags": "111110011001101000000000011101110111111111001001100110110110101100000001212111111121211212121212122122221121111111212222212221112212211122221222111111111111111111111111", "positions_angstrom": [[1.266, 9.486, 11.153], [7.115, 3.917, 16.426], [7.771, 9.816, 12.531], [10.379, 9.764, 11.992], [4.308, 0.408, 10.169], [8.188, 0.898, 6.664], [1.486, 5.811, 5.015], [4.727, 1.617, 11.2], [5.951, 7.387, 12.591], [5.612, 6.841, 7.012], [10.018, 4.666, 8.274], [8.904, 3.54, 10.381], [6.147, 6.16, 17.044], [2.063, 1.444, 7.635], [8.765, 8.944, 10.18], [3.98, 1.221, 5.686], [5.26, 0.381, 6.257], [0.76, 6.857, 7.33], [5.217, 0.581, 7.858], [10.128, 4.132, 5.768], [8.543, 2.496, 6.991], [6.962, 6.324, 7.81], [1.515, 7.2, 5.924], [6.756, 0.891, 5.852], [4.861, 9.972, 8.966], [1.028, 6.436, 10.91], [9.585, 2.064, 10.328], [7.613, 0.911, 12.284], [9.312, 0.175, 5.69], [2.355, 5.126, 14.701], [10.044, 5.815, 11.021], [4.1, 5.286, 12.544], [3.102, 7.544, 6.138], [2.479, 9.625, 12.17], [5.028, 3.117, 10.535], [1.809, 6.31, 12.323], [6.243, 9.359, 9.572], [0.757, 2.77, 12.659], [1.511, 10.447, 9.876], [10.212, 1.625, 8.912], [6.429, 5.581, 9.186], [3.805, 2.6, 16.243], [1.259, 4.335, 5.728], [4.125, 8.691, 8.273], [1.646, 5.678, 9.6], [7.865, 5.227, 6.945], [2.407, 1.551, 6.005], [-0.008, 8.443, 15.304], [5.891, 4.981, 15.973], [0.943, 5.465, 8.151], [9.067, 4.085, 7.023], [7.729, 9.147, 8.966], [8.308, 1.652, 13.52], [0.387, 9.993, 7.554], [8.94, 8.971, 11.782], [0.39, 2.05, 11.27], [1.448, 0.438, 5.309], [8.41, 1.114, 10.855], [3.955, 1.64, 14.964], [7.754, 7.709, 8.243], [1.072, 7.996, 10.546], [8.077, 10.421, 8.009], [9.162, 4.607, 11.562], [2.589, 5.067, 13.141], [0.643, 8.482, 5.372], [5.111, 9.277, 5.933], [0.287, 9.986, 5.931], [4.492, 8.036, 6.816], [2.027, 2.975, 5.271], [0.948, 0.635, 8.555], [1.867, 4.512, 7.232], [1.982, 3.761, 12.424], [8.167, 10.514, 22.374], [1.028, 6.618, 16.454], [4.286, 10.507, 23.86], [8.268, 4.054, 20.118], [7.264, 1.0, 18.72], [9.323, 1.874, 18.434], [0.358, 9.886, 19.747], [9.482, 6.874, 16.418], [9.826, 2.996, 15.657], [9.128, 8.586, 19.7], [0.332, 1.752, 23.471], [-0.062, 1.5, 20.027], [7.052, 1.765, 22.09], [6.231, 5.367, 14.458], [6.468, 2.759, 18.648], [5.584, 1.76, 23.484], [5.089, 9.036, 19.888], [2.924, 6.998, 22.38], [3.116, 10.192, 20.168], [1.477, 10.5, 23.898], [0.384, 7.206, 19.513], [4.286, 7.001, 23.861], [0.331, 3.469, 20.239], [1.479, 6.997, 23.898], [8.844, 8.277, 17.706], [6.732, 7.013, 23.912], [1.482, 3.498, 23.897], [5.589, 5.491, 19.536], [4.336, 5.257, 21.896], [0.334, 8.75, 23.475], [4.332, 1.755, 21.899], [0.334, 5.25, 23.474], [0.469, 2.416, 17.243], [0.675, 4.435, 17.767], [4.289, 3.509, 23.853], [4.164, 1.841, 17.602], [6.698, 8.47, 17.3], [1.826, 8.598, 19.39], [8.451, 10.642, 20.232], [3.661, 1.646, 19.467], [7.637, 7.862, 15.467], [7.117, 4.595, 18.597], [9.579, 1.764, 21.887], [3.228, 7.171, 20.223], [9.584, 8.758, 21.891], [4.337, 8.749, 21.902], [9.537, 10.513, 23.845], [5.583, 5.26, 23.486], [8.17, 7.013, 22.38], [4.564, 4.039, 16.078], [7.054, 8.761, 22.094], [6.732, 3.511, 23.906], [6.729, 10.511, 23.903], [1.649, 1.646, 18.847], [9.968, 5.184, 19.748], [6.987, 8.714, 19.332], [1.806, 1.75, 22.083], [9.538, 7.008, 23.853], [0.266, 0.564, 16.49], [8.168, 3.514, 22.375], [2.922, 10.501, 22.381], [4.576, 9.854, 13.662], [7.495, 6.886, 13.774], [5.491, 10.976, 19.668], [9.581, 5.262, 21.89], [1.81, 8.748, 22.09], [7.054, 5.267, 22.095], [1.806, 5.249, 22.084], [8.88, 5.547, 17.925], [9.54, 3.51, 23.847], [5.585, 8.757, 23.488], [2.922, 3.501, 22.376], [3.528, 1.656, 12.254], [5.684, 4.993, 11.086], [8.944, 7.597, 12.576], [3.884, 5.353, 19.761], [2.049, 5.028, 16.712], [9.935, 3.829, 12.824], [1.106, 1.651, 13.757], [3.987, 8.056, 12.98], [3.195, 0.579, 13.704], [8.47, 6.838, 20.344], [8.302, 3.639, 14.652], [3.389, 3.543, 20.182], [-0.095, 10.484, 14.671], [6.992, 10.41, 17.122], [6.091, 1.312, 12.009], [2.236, 3.042, 16.363], [4.817, 8.582, 18.046], [1.907, 9.929, 14.705], [3.188, 5.456, 18.029], [7.706, 5.062, 12.159], [8.957, 5.68, 14.802], [3.406, 7.683, 14.909], [1.866, 8.249, 15.818], [2.092, 8.842, 17.468]]}, "run_times": ["melt and quench of 2 cells with the learned potential PET-MAD, 64 runs (168 atoms): 2,137 to 4,847 s each on 4 vCPUs (AMD EPYC, Intel Xeon).", "r²SCAN relaxation, 127 runs (168 atoms): 443 to 2,405 s each on 16 vCPUs (AMD EPYC, Intel Xeon).", "HSE06 single point, 4 runs (168 atoms): 873 to 1,854 s each on 16 vCPUs (AMD EPYC, Intel Xeon)."]}